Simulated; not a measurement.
{"formula": "C20H14MnO10", "space_group": "P-1", "property": "magnetocrystalline anisotropy and orbital moments", "method": {"name": "r²SCAN with spin–orbit coupling, in the projected form, by second variation", "program": "dft", "known_error": "On insulators with first-row d³ or high-spin d⁵ ions in our tests, it missed the measured anisotropy by up to 0.35 meV per magnetic atom. On eight of those in the DFT code, second variation missed by up to 0.13 meV, which was half of that crystal's measured value, and gave the wrong sign for one with a tiny anisotropy. r²SCAN has no unique form for spins that can tilt. On 60 random magnets with small cells, in the DFT code but with older PAW data and coarser k-meshes, the spin–orbit part in its multicollinear form, which we trust less, differed from the projected form's by a median of 21%, and had the other sign for 6. In the projected form, second variation came within 10% of self-consistent runs for 56 of the 58 of those that had both."}, "notes": ["These values belong to the calculated collinear order, which may well not be the real one, and another order would have others.", "The anisotropy is for 0 K, and includes the dipolar energy.", "The remaining notes are on the crystal's structure and ground state.", "Without a U, the gap in r²SCAN+rVV10 of a compound with moments on an open d shell can be several times too narrow.", "r²SCAN+rVV10 can choose the wrong magnetic order, or give one to a crystal that really has none."], "caution": "Some of these results are doubtful; see the notes after them.", "values": {"anisotropy_constant_MJ_per_m3": 0.0018, "anisotropy_energy_meV_per_magnetic_atom": 0.0048, "easy_axis": "[1 −0.73 −0.22]", "hard_axis": "[0.31 −0.07 1]", "direction_is_clear_of_the_known_error": false, "spin_magnetisation_T": 0.14}, "structure": {"cell": {"a": 6.58, "b": 6.721, "c": 10.326, "alpha": 94.7, "beta": 90.73, "gamma": 112.52}, "sites": [["Mn", "1a", 0, 0, 0], ["H", "2i", 0.1253, 0.6791, 0.9226], ["H", "2i", 0.1321, 0.4198, 0.0755], ["H", "2i", 0.0893, 0.6876, 0.4589], ["H", "2i", 0.1655, 0.6853, 0.6962], ["H", "2i", 0.1567, 0.1937, 0.3752], ["H", "2i", 0.2233, 0.7068, 0.233], ["H", "2i", 0.4573, 0.2514, 0.2225], ["C", "2i", 0.2274, 0.1916, 0.756], ["C", "2i", 0.2519, 0.7105, 0.4969], ["C", "2i", 0.2951, 0.71, 0.628], ["C", "2i", 0.3222, 0.2228, 0.4105], ["C", "2i", 0.3684, 0.2246, 0.5421], ["C", "2i", 0.3863, 0.7339, 0.2727], ["C", "2i", 0.4201, 0.7414, 0.409], ["C", "2i", 0.4459, 0.2379, 0.8092], ["C", "2i", 0.4898, 0.2481, 0.953], ["C", "2i", 0.4918, 0.2561, 0.326], ["O", "2i", 0.007, 0.2975, 0.1055], ["O", "2i", 0.0585, 0.1542, 0.8161], ["O", "2i", 0.2, 0.1904, 0.6243], ["O", "2i", 0.3232, 0.6242, 0.0015], ["O", "2i", 0.3422, 0.1273, 0.02]], "relaxed_in": "r²SCAN+rVV10", "starting_structure": "a measured one from the Crystallography Open Database"}, "ground_state": {"method": "r²SCAN+rVV10", "program": "dft", "energy_above_hull_meV_per_atom": 192, "magnetic_order": "ferromagnetic", "kind_of_order_is_decided_in_this_method": false}, "notes_on_the_results": {"notes": ["Spin–orbit coupling is added to the collinear state by second variation. In r²SCAN the spin moments within atomic spheres are Mn 4.15 μB. Without spin–orbit coupling, and on a rough k-mesh, the gap is about 0.8 eV.", "The easiest direction comes out as [1 −0.73 −0.22]. Spins along [0.88 1 0.02] cost 0.0048 meV per magnetic atom more, and along [0.31 −0.07 1], the hardest, 0.0589. The barrier between the first two is K = 0.0018 MJ/m³. K is less than semilocal functionals usually miss by in an insulator, so which direction is easier isn't settled.", "In meV per magnetic atom, the energy along [0.88 1 0.02] less that along [1 −0.73 −0.22] is made of +0.0054 from spin–orbit coupling in second variation and −0.0006 from the dipolar fields between the atoms (without a sample's shape). Half the change in each element's spin–orbit energy is Mn +0.0055, H +0.0000, C −0.0001, O −0.0002. That splits what two elements cause together equally between them, and would add up to the first part if second order were exact.", "Orbital moments projected on orthogonalised (Löwdin) atomic orbitals are all under 0.002 μB.", "The anisotropy field 2|K|/M would be 0.0334 T and the hardness 0.35, but no field, magnetic hardness or energy product is given as a value, since K's sign isn't settled.", "The dipolar part is summed over the spin density of the run without spin–orbit coupling. It leaves out each atom's field on itself, taking an atom to be all the points that lie nearest to it. With touching spheres as the atoms, it would be +0.0036 meV per magnetic atom, in place of −0.0006.", "In its projected form, r²SCAN sees the spin density only along the direction that is being tested, so a tilt of the spins away from that direction has no exchange field.", "The finest k-mesh has 320 points, with a smearing of 0.05 eV. The directions are compared by their free energies at that smearing. The PAW data and the cutoff, of 594 eV, are the defaults of the DFT code.", "The remaining notes are on the crystal's structure and ground state.", "Its volume ends 6% smaller than in the measured structure from which it began. The calculation leaves out thermal and zero-point expansion.", "The magnetic order is undecided, since the lowest states are too close to rank with confidence.", "The gap depends on the order: in r²SCAN+rVV10 and on the same k-points, another state, with opposed spins and no net moment, has a gap that is 0.06 eV wider."]}, "run_times": {"this_property": ["r²SCAN single point (45 atoms, 40 k-points, spin-polarised): 60 s on 8 vCPUs (Intel Xeon).", "NumPy and SciPy, dipolar sum over the spin density: 60 s on 8 vCPUs (Intel Xeon).", "r²SCAN single point with force-theorem magnetic anisotropy, continued from the converged state, 2 runs (45 atoms, 40 k-points, spin-polarised): 2.9 min and 9.2 min (320-point k-mesh for the non-self-consistent bands) on 8 vCPUs (Intel Xeon).", "Together these used 1.9 vCPU-hours."]}}